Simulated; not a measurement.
{"series": "Core levels after a step on α-cristobalite SiO₂(101) with 4.9 single silanols per nm²: first TaCl₅ binds at O–H and loses Cl as HCl; and in this step HY replaces the grafted group's Cl with Y, releasing HCl", "what_changes": "the molecule HY", "about": "These values are gathered from the members' own records, and the series may have further members that aren't given here. A pair of members is compared in the methods that have both. The methods disagree on it if two put it in opposite orders, each by more than any stated margin, and it's otherwise too close to tell if one is within that margin. Signs are counted likewise. A percentage is null where the mean size is within the margin. Agreement between methods doesn't show that they're right.", "quantities": [{"quantity": "Ta 4f7/2 binding energy from the clean face's vacuum level, in eV", "methods_and_checks": ["Plane-wave PAW DFT in VASP 6.6.1, as the difference of total energies with and without a core hole, corrected on a surface for the hole's periodic images. Each functional takes the same structure, which r²SCAN+rVV10 in our DFT code relaxed, mostly from a learned potential's proposal. Each element's binding energies are tied to one measured line, so the functionals' agreement on their size shows little, and it's their changes between members that test them. The runs have a frozen core, and on our test molecules r²SCAN's 2p shifts of Al, Si, P and S were on average 6 to 7% larger than all-electron PySCF's, by up to 0.6 eV, and some metals' were off by as large a share or more. A small shift whose initial- and final-state parts nearly cancel can be off by a larger one. A member with unlike atoms of an element gives the sort that its note names. Unless the quantity names an element, that atom can be of another element from one member to the next, as the one that binds comes first. Outside metals each face has its own zero, its vacuum level, so a change of binding energy between faces includes that of their potentials, and spectra wouldn't show it as it stands. Members can differ in their site and coverage, and their own records have the known errors."], "members": [{"member": "H₂O", "note": "4f7/2 of Ta in Cl3HOTa, bonded to O and 3 Cl, and to 2 O of the surface; its own record has a doubt; its sort is unchecked against measurements", "r²SCAN": 33.23, "HSE06": 33.3, "PBEsol": 32.58}, {"member": "NH₃", "note": "4f7/2 of Ta in Cl3H2NTa, bonded to N and 3 Cl, and to 2 O of the surface; its sort is unchecked against measurements", "r²SCAN": 32.72, "HSE06": 32.74, "PBEsol": 32.08}], "agreement": {"margin": 0.1, "all methods": {"on_each_member's_sign": {"agree": 2, "disagree": 0}, "on_each_pair's_order": {"agree": 1, "disagree": 0}}, "HSE06 against r²SCAN": {"on_each_member's_sign": {"agree": 2, "disagree": 0}, "on_each_pair's_order": {"agree": 1, "disagree": 0}, "mean_difference": 0.045, "mean_absolute_difference_as_percent_of_the_mean_size": 0.1, "mean_absolute_difference_in_changes_between_members_as_percent_of_their_mean_size": 9.8}, "PBEsol against r²SCAN": {"on_each_member's_sign": {"agree": 2, "disagree": 0}, "on_each_pair's_order": {"agree": 1, "disagree": 0}, "mean_difference": -0.645, "mean_absolute_difference_as_percent_of_the_mean_size": 2.0, "mean_absolute_difference_in_changes_between_members_as_percent_of_their_mean_size": 2.0}}}, {"quantity": "Cl 2p3/2 binding energy from the clean face's vacuum level, in eV", "methods_and_checks": ["Plane-wave PAW DFT in VASP 6.6.1, as the difference of total energies with and without a core hole, corrected on a surface for the hole's periodic images. Each functional takes the same structure, which r²SCAN+rVV10 in our DFT code relaxed, mostly from a learned potential's proposal. Each element's binding energies are tied to one measured line, so the functionals' agreement on their size shows little, and it's their changes between members that test them. The runs have a frozen core, and on our test molecules r²SCAN's 2p shifts of Al, Si, P and S were on average 6 to 7% larger than all-electron PySCF's, by up to 0.6 eV, and some metals' were off by as large a share or more. A small shift whose initial- and final-state parts nearly cancel can be off by a larger one. A member with unlike atoms of an element gives the sort that its note names. Unless the quantity names an element, that atom can be of another element from one member to the next, as the one that binds comes first. Outside metals each face has its own zero, its vacuum level, so a change of binding energy between faces includes that of their potentials, and spectra wouldn't show it as it stands. Members can differ in their site and coverage, and their own records have the known errors."], "members": [{"member": "H₂O", "note": "2p3/2 of Cl in Cl3HOTa, bonded to Ta; the mean of 2 at 204.75 and 1 at 205.50 in r²SCAN; its own record has a doubt; its sort is unchecked against measurements", "r²SCAN": 205.0, "HSE06": 205.06, "PBEsol": 204.99}, {"member": "NH₃", "note": "2p3/2 of Cl in Cl3H2NTa, bonded to Ta; its sort is unchecked against measurements", "r²SCAN": 204.61, "HSE06": 204.63, "PBEsol": 204.61}], "agreement": {"margin": 0.1, "all methods": {"on_each_member's_sign": {"agree": 2, "disagree": 0}, "on_each_pair's_order": {"agree": 1, "disagree": 0}}, "HSE06 against r²SCAN": {"on_each_member's_sign": {"agree": 2, "disagree": 0}, "on_each_pair's_order": {"agree": 1, "disagree": 0}, "mean_difference": 0.04, "mean_absolute_difference_as_percent_of_the_mean_size": 0.0, "mean_absolute_difference_in_changes_between_members_as_percent_of_their_mean_size": 10.3}, "PBEsol against r²SCAN": {"on_each_member's_sign": {"agree": 2, "disagree": 0}, "on_each_pair's_order": {"agree": 1, "disagree": 0}, "mean_difference": -0.005, "mean_absolute_difference_as_percent_of_the_mean_size": 0.0, "mean_absolute_difference_in_changes_between_members_as_percent_of_their_mean_size": 2.6}}}, {"quantity": "shift from the substrate's own line, of a surface atom that the species has changed, in eV", "methods_and_checks": ["Plane-wave PAW DFT in VASP 6.6.1, as the difference of total energies with and without a core hole, corrected on a surface for the hole's periodic images. Each functional takes the same structure, which r²SCAN+rVV10 in our DFT code relaxed, mostly from a learned potential's proposal. Each element's binding energies are tied to one measured line, so the functionals' agreement on their size shows little, and it's their changes between members that test them. The runs have a frozen core, and on our test molecules r²SCAN's 2p shifts of Al, Si, P and S were on average 6 to 7% larger than all-electron PySCF's, by up to 0.6 eV, and some metals' were off by as large a share or more. A small shift whose initial- and final-state parts nearly cancel can be off by a larger one. A member with unlike atoms of an element gives the sort that its note names. Unless the quantity names an element, that atom can be of another element from one member to the next, as the one that binds comes first. Outside metals each face has its own zero, its vacuum level, so a change of binding energy between faces includes that of their potentials, and spectra wouldn't show it as it stands. Members can differ in their site and coverage, and their own records have the known errors."], "members": [{"member": "H₂O", "note": "1s of surface O bonded to Si, and to Ta of the species; its own record has a doubt; its sort is unchecked against measurements", "r²SCAN": -0.26, "HSE06": -0.25, "PBEsol": -0.23}, {"member": "NH₃", "note": "1s of surface O bonded to Si, and to Ta of the species; its sort is unchecked against measurements", "r²SCAN": -0.48, "HSE06": -0.48, "PBEsol": -0.44}], "agreement": {"margin": 0.1, "all methods": {"on_each_member's_sign": {"agree": 2, "disagree": 0}, "on_each_pair's_order": {"agree": 1, "disagree": 0}}, "HSE06 against r²SCAN": {"on_each_member's_sign": {"agree": 2, "disagree": 0}, "on_each_pair's_order": {"agree": 1, "disagree": 0}, "mean_difference": 0.005, "mean_absolute_difference_as_percent_of_the_mean_size": 1.4, "mean_absolute_difference_in_changes_between_members_as_percent_of_their_mean_size": 4.5}, "PBEsol against r²SCAN": {"on_each_member's_sign": {"agree": 2, "disagree": 0}, "on_each_pair's_order": {"agree": 1, "disagree": 0}, "mean_difference": 0.035, "mean_absolute_difference_as_percent_of_the_mean_size": 9.5, "mean_absolute_difference_in_changes_between_members_as_percent_of_their_mean_size": 4.5}}}]}